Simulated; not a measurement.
{"material": "amorphous Si₀.₉Hf₀.₁O₂ on Si", "family": "amorphous insulators on silicon, germanium and other cubic channels", "design": {"channel": "Si", "host": "Si", "guest": "Hf", "share": 0.1, "nitrogen": 0}, "what": "one cell of amorphous Si₀.₉Hf₀.₁O₂", "formula": "Hf4O76Si34", "method": "Quenched from the melt with the learned potential PET-MAD, which also gave the vibrations, and relaxed with its cell in r²SCAN (our DFT code). The gap with vibrations is from one snapshot, so its difference from the gap at rest is noisy. A gap is at Γ. It passes over one filled level for every 20 anions, and up to as many empty ones that are spread over fewer than ten atoms. The optical permittivity is from r²SCAN in VASP.", "check_against_measurements": {"summary": "This method failed its check, against internal photoemission from one group on 12 channels and photoemission from seven groups on silicon. Between channels, a change in the insulator's conduction edge over the channel's valence edge was 0.68 eV off (root mean square), where 0.5 was allowed and predicting no change gives 0.70. A change of insulator was 0.69 eV off for electrons, against 0.64, and 0.87 for holes, against 0.92. Without silica, both were about twice as far off as predicting no change. Against internal photoemission, the conduction edges of insulators other than silica lay 0.5 eV too low on silicon, on average, and 0.5 eV too high on germanium. Barriers for holes were 0.7 eV too high on average, and Al₂O₃'s and HfO₂'s on silicon 0.9 to 2.3 eV too high. Nine of the alloy channels weren't compared, SiGe among them. The channel's gap, which the barrier for electrons subtracts, is unchecked, as are the density, the permittivity and the bonds.", "properties": {}}, "caveats": ["By our own rule, a cell is partly crystallised if its cations' strongest Bragg peak is over half a perfect crystal's. Glassy ones have 0.15 to 0.4 of it, and some lie between.", "The hybrid's gaps of these glasses can miss those of real films by about 2 eV either way. Silica's is 9.9 eV against a measured 8.9 (Afanas'ev and Stesmans, 2000)."], "quench_ps": 13.8, "partly_crystallised": false, "density_g_cm3": 2.942, "optical_permittivity_zz": 2.335, "gap_ev": {"r2scan": 5.562, "hse06": 6.714, "dielectric_dependent_pbe0": 9.304, "dielectric_dependent_pbe0_with_vibrations": 8.87}, "cations": {"Hf": {"anions_around": 5.5, "median_bond_angstrom": 2.01}, "Si": {"anions_around": 4.0, "median_bond_angstrom": 1.621}}, "largest_force_left_ev_angstrom": 0.026, "structure_from_learned_potential": {"lattice_angstrom": [[11.729, 0.0, 0.0], [0.0, 11.729, 0.0], [0.0, 0.0, 11.729]], "sites_fractional": [["Si", 0.6572, 0.334, 0.2465], ["Si", 0.6411, 0.8731, 0.1563], ["Si", 0.7995, 0.28, 0.6044], ["Hf", 0.0834, 0.3482, 0.5487], ["Si", 0.7091, 0.9881, 0.8182], ["O", 0.4813, 0.4137, 0.5635], ["O", 0.9856, 0.9332, 0.2436], ["O", 0.4948, 0.0933, 0.6818], ["Si", 0.9424, 0.6367, 0.9132], ["O", 0.1872, 0.9501, 0.9467], ["O", 0.6059, 0.5992, 0.5832], ["O", 0.1818, 0.4948, 0.4858], ["Si", 0.8076, 0.5482, 0.2915], ["O", 0.9571, 0.7516, 0.4208], ["O", 0.5611, 0.8802, 0.2682], ["O", 0.1285, 0.1302, 0.8206], ["O", 0.3837, 0.8295, 0.3887], ["O", 0.4889, 0.1087, 0.9331], ["O", 0.2947, 0.554, 0.8892], ["Hf", 0.1479, 0.7988, 0.702], ["O", 0.2214, 0.6661, 0.3787], ["Si", 0.0379, 0.5356, 0.7065], ["Hf", 0.0403, 0.6076, 0.4289], ["Si", 0.4737, 0.0379, 0.0526], ["O", 0.9518, 0.8718, 0.0348], ["O", 0.0341, 0.616, 0.0138], ["O", 0.6382, 0.7534, 0.0848], ["O", 0.6549, 0.5315, 0.0333], ["O", 0.0007, 0.1966, 0.2396], ["Si", 0.3017, 0.4709, 0.1722], ["O", 0.8637, 0.0594, 0.0941], ["Si", 0.2587, 0.7951, 0.4296], ["Si", 0.5677, 0.3288, 0.4956], ["O", 0.7847, 0.7422, 0.5619], ["O", 0.9443, 0.1007, 0.6644], ["O", 0.7629, 0.4252, 0.2472], ["O", 0.1596, 0.8703, 0.3726], ["Si", 0.6823, 0.6766, 0.4981], ["O", 0.8681, 0.9476, 0.5048], ["Si", 0.2543, 0.8812, 0.0466], ["O", 0.5816, 0.3544, 0.3594], ["Si", 0.9266, 0.8771, 0.899], ["O", 0.7693, 0.1522, 0.5547], ["Si", 0.5991, 0.4078, 0.0068], ["Si", 0.1335, 0.6574, 0.099], ["O", 0.5248, 0.9814, 0.4768], ["O", 0.1406, 0.9985, 0.6374], ["O", 0.3852, 0.9282, 0.0425], ["O", 0.0964, 0.4134, 0.7051], ["Si", 0.1158, 0.1935, 0.3166], ["Si", 0.3017, 0.2028, 0.1245], ["O", 0.308, 0.3415, 0.1249], ["O", 0.6668, 0.3295, 0.9179], ["O", 0.1822, 0.5386, 0.1511], ["O", 0.2399, 0.792, 0.5632], ["O", 0.774, 0.8856, 0.1913], ["Si", 0.9002, 0.8136, 0.5304], ["O", 0.7284, 0.1171, 0.8637], ["O", 0.422, 0.1327, 0.1407], ["O", 0.4789, 0.43, 0.9446], ["O", 0.7958, 0.6322, 0.1833], ["O", 0.6894, 0.3489, 0.5572], ["O", 0.9455, 0.5446, 0.8114], ["O", 0.7264, 0.2163, 0.2297], ["O", 0.3267, 0.4717, 0.3077], ["O", 0.3996, 0.5941, 0.4798], ["O", 0.8042, 0.2875, 0.7442], ["O", 0.1671, 0.2115, 0.5992], ["Si", 0.5164, 0.868, 0.3975], ["Si", 0.3596, 0.6553, 0.8114], ["Si", 0.4641, 0.0854, 0.5463], ["O", 0.0825, 0.7316, 0.2064], ["O", 0.1302, 0.6362, 0.7179], ["O", 0.2944, 0.7729, 0.793], ["O", 0.9932, 0.8103, 0.6293], ["O", 0.7323, 0.5965, 0.3966], ["O", 0.4107, 0.5942, 0.6976], ["Si", 0.7238, 0.6452, 0.0659], ["Si", 0.0525, 0.0558, 0.7335], ["Si", 0.4102, 0.5469, 0.9688], ["Si", 0.4722, 0.0455, 0.8096], ["O", 0.3279, 0.0661, 0.5264], ["O", 0.3936, 0.5501, 0.1058], ["O", 0.8166, 0.6586, 0.9643], ["O", 0.3332, 0.035, 0.8117], ["O", 0.8642, 0.2636, 0.9757], ["O", 0.5751, 0.9499, 0.8212], ["O", 0.2548, 0.1609, 0.9999], ["O", 0.228, 0.744, 0.04], ["O", 0.5105, 0.2039, 0.4968], ["O", 0.1989, 0.9214, 0.1658], ["Si", 0.8341, 0.0412, 0.5996], ["Si", 0.2891, 0.546, 0.416], ["Hf", 0.8687, 0.2139, 0.1398], ["Si", 0.4769, 0.5505, 0.5869], ["O", 0.1276, 0.0925, 0.416], ["O", 0.5938, 0.7702, 0.4515], ["O", 0.0037, 0.9563, 0.816], ["O", 0.2204, 0.1684, 0.2286], ["O", 0.918, 0.3191, 0.5495], ["O", 0.5813, 0.351, 0.132], ["O", 0.4655, 0.6602, 0.9073], ["Si", 0.1931, 0.092, 0.5386], ["Si", 0.1039, 0.8644, 0.2476], ["O", 0.7529, 0.9759, 0.6886], ["O", 0.9768, 0.7571, 0.853], ["Si", 0.2294, 0.0734, 0.8969], ["O", 0.7915, 0.902, 0.8891], ["Si", 0.7708, 0.25, 0.8738], ["Si", 0.8918, 0.936, 0.1429], ["O", 0.9398, 0.529, 0.3257], ["O", 0.9829, 0.5498, 0.5755], ["O", 0.5962, 0.982, 0.0826], ["O", 0.1229, 0.3116, 0.3831]]}, "structure_after_r2scan": {"lattice_angstrom": [[11.546, 0.046, 0.05], [0.046, 12.167, -0.327], [0.05, -0.327, 11.601]], "sites_fractional": [["Si", 0.657, 0.344, 0.2447], ["Si", 0.639, 0.8678, 0.1573], ["Si", 0.802, 0.2692, 0.597], ["Hf", 0.0835, 0.3548, 0.5433], ["Si", 0.7038, 0.988, 0.8035], ["O", 0.4876, 0.421, 0.5635], ["O", 0.9847, 0.9334, 0.2402], ["O", 0.4852, 0.0916, 0.6862], ["Si", 0.943, 0.6418, 0.9146], ["O", 0.1824, 0.9561, 0.9688], ["O", 0.6015, 0.612, 0.5906], ["O", 0.1751, 0.5026, 0.4853], ["Si", 0.8059, 0.5572, 0.3008], ["O", 0.9299, 0.7448, 0.3968], ["O", 0.5619, 0.8753, 0.2738], ["O", 0.1221, 0.1126, 0.8298], ["O", 0.3759, 0.8341, 0.3939], ["O", 0.4907, 0.0987, 0.9341], ["O", 0.296, 0.554, 0.8962], ["Hf", 0.1424, 0.7821, 0.7145], ["O", 0.2138, 0.6731, 0.3946], ["Si", 0.039, 0.5263, 0.7142], ["Hf", 0.0303, 0.6193, 0.4559], ["Si", 0.4794, 0.0394, 0.0568], ["O", 0.9544, 0.8776, 0.0196], ["O", 0.0439, 0.636, 0.0073], ["O", 0.6324, 0.7459, 0.0905], ["O", 0.6667, 0.5297, 0.0293], ["O", 0.0096, 0.1949, 0.2233], ["Si", 0.3038, 0.4764, 0.1659], ["O", 0.855, 0.0518, 0.0972], ["Si", 0.252, 0.8007, 0.4442], ["Si", 0.565, 0.3257, 0.4951], ["O", 0.7801, 0.7546, 0.5705], ["O", 0.9288, 0.0859, 0.6946], ["O", 0.7535, 0.4386, 0.261], ["O", 0.1465, 0.8698, 0.3915], ["Si", 0.6735, 0.6899, 0.5071], ["O", 0.8913, 0.94, 0.5171], ["Si", 0.2567, 0.8883, 0.0615], ["O", 0.574, 0.3431, 0.3575], ["Si", 0.932, 0.873, 0.8827], ["O", 0.7866, 0.1432, 0.5399], ["Si", 0.6061, 0.4107, 0.0058], ["Si", 0.1441, 0.6683, 0.098], ["O", 0.5222, 0.9893, 0.475], ["O", 0.1306, 0.0128, 0.6152], ["O", 0.3863, 0.9374, 0.052], ["O", 0.1039, 0.4113, 0.7081], ["Si", 0.1206, 0.1976, 0.3078], ["Si", 0.3126, 0.2127, 0.1216], ["O", 0.3105, 0.3474, 0.1196], ["O", 0.6772, 0.3225, 0.9258], ["O", 0.1891, 0.5496, 0.1386], ["O", 0.2456, 0.802, 0.581], ["O", 0.7764, 0.8773, 0.1822], ["Si", 0.8986, 0.8069, 0.5181], ["O", 0.7193, 0.1126, 0.8568], ["O", 0.435, 0.1449, 0.1395], ["O", 0.4899, 0.4341, 0.9343], ["O", 0.799, 0.6299, 0.1881], ["O", 0.6918, 0.3353, 0.5511], ["O", 0.9462, 0.5397, 0.8215], ["O", 0.7327, 0.234, 0.2149], ["O", 0.3187, 0.4829, 0.3035], ["O", 0.3989, 0.5931, 0.4808], ["O", 0.7986, 0.2742, 0.7379], ["O", 0.1625, 0.2207, 0.5917], ["Si", 0.5106, 0.8717, 0.4033], ["Si", 0.3566, 0.6515, 0.8196], ["Si", 0.4591, 0.0912, 0.5478], ["O", 0.0887, 0.7391, 0.2082], ["O", 0.1315, 0.6257, 0.7211], ["O", 0.2864, 0.7639, 0.8074], ["O", 0.0098, 0.7618, 0.5902], ["O", 0.7214, 0.6121, 0.4002], ["O", 0.4026, 0.5915, 0.7], ["Si", 0.7255, 0.6442, 0.072], ["Si", 0.0544, 0.0448, 0.7294], ["Si", 0.4183, 0.5462, 0.9675], ["Si", 0.4673, 0.0365, 0.8086], ["O", 0.3233, 0.0749, 0.5199], ["O", 0.4049, 0.547, 0.1066], ["O", 0.8185, 0.6695, 0.9712], ["O", 0.3279, 0.017, 0.8168], ["O", 0.8764, 0.2411, 0.9605], ["O", 0.5713, 0.943, 0.8127], ["O", 0.2616, 0.1632, 0.9982], ["O", 0.2391, 0.7543, 0.0456], ["O", 0.5051, 0.2078, 0.5084], ["O", 0.2062, 0.9223, 0.1883], ["Si", 0.8342, 0.037, 0.5994], ["Si", 0.2824, 0.5546, 0.4178], ["Hf", 0.8748, 0.2043, 0.1261], ["Si", 0.4763, 0.5533, 0.5877], ["O", 0.1262, 0.0996, 0.4011], ["O", 0.5832, 0.7812, 0.4672], ["O", 0.0288, 0.9251, 0.7905], ["O", 0.2339, 0.1776, 0.2264], ["O", 0.9213, 0.3117, 0.548], ["O", 0.5787, 0.3655, 0.1322], ["O", 0.4688, 0.6568, 0.9099], ["Si", 0.1866, 0.1033, 0.5278], ["Si", 0.1029, 0.8662, 0.2593], ["O", 0.7302, 0.9821, 0.6672], ["O", 0.9703, 0.7494, 0.8378], ["Si", 0.227, 0.0654, 0.9064], ["O", 0.8015, 0.91, 0.8601], ["Si", 0.772, 0.2377, 0.8675], ["Si", 0.8921, 0.9337, 0.1373], ["O", 0.9371, 0.5348, 0.3435], ["O", 0.9754, 0.5341, 0.5872], ["O", 0.5981, 0.9751, 0.0879], ["O", 0.1235, 0.3136, 0.3774]]}, "run_times": ["r²SCAN and HSE06 on the channel's crystal in our DFT code (8 atoms): 26 s on 16 vCPUs (Intel Xeon).", "melt, quench and vibrations of the glass with PET-MAD, 6 runs (114 atoms): 2,569 to 2,647 s each on 4 vCPUs (AMD EPYC).", "r²SCAN relaxation of the glass in our DFT code, 6 runs (114 atoms): 123 to 323 s each on 16 vCPUs (AMD EPYC, Intel Xeon).", "levels of the glass in our DFT code, once with HSE06 and twice with dielectric-dependent PBE0, 6 runs (114 atoms): 223 to 369 s each on 16 vCPUs (AMD EPYC, Intel Xeon).", "melt and quench of the insulator on the channel with PET-MAD, 10 runs (230 atoms): 730 to 1,967 s each on 16 vCPUs (AMD EPYC, Intel Xeon).", "r²SCAN relaxation of the stack in our DFT code, 10 runs (230 atoms): 109 to 243 s each on 16 vCPUs (AMD EPYC, Intel Xeon)."]}